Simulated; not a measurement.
{"title": "Ir dissolved in Cu", "series": ["Guests in Cu, on the host's site", "Ir in elemental metals, on the host's site"], "method": "Plane-wave PAW DFT in our DFT code, in a neutral periodic cell of the ideal crystal, of fixed size, at 0 K, with no zero-point energy or spin–orbit coupling. The learned potential PET-MAD-S 1.6 proposed starting structures, and gives none of the values. r²SCAN relaxed them with quicker settings: a 2×2×2 k-mesh, a smearing of 0.2 eV, coarser grids, larger cores for a host's late metals, and plane waves that fade out around 390 eV. r²SCAN's energies are single points at those structures, on a 6×6×6 mesh (interpolated from a coarser one) with that cutoff at 570 eV and a search for lower electronic and magnetic states, and are extrapolated from a smearing of 0.1 eV to none. PBEsol, RPBE and optB86b-vdW gave single points on the coarse mesh, with spin only where r²SCAN has moments and with those structures stretched to each one's own lattice, and take r²SCAN's correction for the mesh.", "definitions": "A solution energy is that of putting one guest atom in the crystal, and is positive where that costs energy. The guest comes from face-centred cubic Ir. A removed host atom joins the host. A relaxation volume is by how much the defect would swell a free crystal, from the cell's pressure. The strain energy is roughly what that swelling would take off the solution energy, and hasn't been taken off. A route's highest saddle includes the making of any vacancy, and so is its activation energy in equilibrium, along its easiest direction. Routes and sites that aren't listed aren't compared, and may be lower.", "known_errors": "These solution energies haven't been checked against measurements. In metals, solutes' activation energies by vacancies were on average 6% off the measured ones, and their differences 74%. That misses our mark for the differences. In tests, a final mesh 1.6 times as dense moved 9 solution energies by 0.03 eV on average (0.9% of their size, and 0.06 eV at most). Cells of twice the size moved 15 solution energies by 0.05 eV on average (1.4% of their size, and 0.19 eV at most). VASP in our DFT code's place moved 9 solution energies by 0.01 eV on average (0.3% of their size, and 0.03 eV at most).", "host": {"name": "Cu", "structure": "face-centred cubic", "space_group": "Fm-3m (225)", "r²SCAN lattice constants, Å": [3.576, 3.576, 3.576], "r²SCAN bulk modulus, GPa": 162, "supercell": "108 sites, at least 10.73 Å from their images"}, "sites": {"on the Cu site": {"solution energy, eV": {"r²SCAN": 0.27, "PBEsol": 0.37, "RPBE": 0.33, "optB86b-vdW": 0.34}, "agreement": "r²SCAN, PBEsol, RPBE and optB86b-vdW put it from 0.27 to 0.37 eV, a spread of 37% of r²SCAN's value.", "in r²SCAN": {"guest's nearest atoms' distances, Å": {"Cu": [2.56, 2.56, 2.56, 2.56, 2.56, 2.56, 2.56, 2.56, 2.56, 2.56, 2.56, 2.56]}, "guest's Bader charge, e": -0.66, "guest's Bader volume, Å³": 17.1, "guest's moment, μB": 0.0, "relaxation volume, Å³": 3.9, "those distances in the perfect crystal, Å": {"Cu": [2.53, 2.53, 2.53, 2.53, 2.53, 2.53, 2.53, 2.53, 2.53, 2.53, 2.53, 2.53]}, "guest's distance from the site, Å": 0.0, "largest move of a host atom, Å": 0.03, "strain energy of the fixed cell, eV": 0.01, "atoms around the guest (x y z from it, Å)": "Cu -1.81 -1.81 0.00; Cu 0.00 -1.81 1.81; Cu -1.81 0.00 1.81; Cu -1.81 0.00 -1.81; Cu 1.81 -1.81 0.00; Cu 0.00 -1.81 -1.81; Cu 1.81 0.00 -1.81; Cu 1.81 0.00 1.81; Cu -1.81 1.81 0.00; Cu 0.00 1.81 -1.81; Cu 1.81 1.81 0.00; Cu 0.00 1.81 1.81"}}}, "compared": {"each route's highest saddle over the guest on its lowest site, eV": {"by vacancies": {"r²SCAN": 2.65, "PBEsol": 2.77, "RPBE": 2.32, "optB86b-vdW": 2.52}}}, "run_times": ["r²SCAN relaxation of the perfect supercell, in our DFT code (108 atoms): 44 s on 16 vCPUs (AMD EPYC).", "r²SCAN single points at the full cutoff, on the fine mesh with a search for lower electronic states, and on the coarse mesh, in our DFT code, 2 runs (108 atoms): 865 to 2,371 s each on 32 vCPUs (Intel Xeon).", "single points in PBEsol, RPBE, optB86b-vdW, in our DFT code, 2 runs (108 atoms): 221 to 242 s each on 8 vCPUs (AMD EPYC, Intel Xeon).", "relaxations of a reference crystal or molecule in each functional, in our DFT code, 4 runs (1 atoms): 6 to 18 s each on 8 vCPUs (AMD EPYC).", "a search for single sites' forms with the learned potential PET-MAD-S 1.6, which only proposes structures (108 atoms): 103 s on 4 vCPUs (AMD EPYC).", "r²SCAN relaxations of one site, in our DFT code (108 atoms): 409 s on 8 vCPUs (Intel Xeon)."]}